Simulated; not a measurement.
{"formula": "La2YGaO", "space_group": "P4/mmm", "property": "Bader charges", "method": {"name": "r²SCAN, with Bader's analysis of the density", "program": "our DFT code", "known_error": "In our tests on over 100 crystals, our DFT code's and VASP's mean charges of an element differed by 0.01 e in the median, and by about 0.3 e at most, in perchlorates, where our DFT code's match a calculation with all the electrons."}, "notes": ["A Bader charge is not an oxidation state: in a salt it's usually smaller, and in an alloy it also counts how the atoms share the space.", "Our own script averages the atoms' charges, and gives any maximum of the density on a bond between two like atoms of a non-metal or metalloid to those atoms.", "Electrons between the atoms, as in an electride, count as an atom's unless the density has a maximum there."], "structure": {"cell": {"a": 5.031, "c": 4.693}, "sites": [["La", "2e", 0, 0.5, 0.5], ["Y", "1a", 0, 0, 0], ["Ga", "1c", 0.5, 0.5, 0], ["O", "1b", 0, 0, 0.5]], "relaxed_in": "r²SCAN", "starting_structure": "a calculated one from the Alexandria database"}, "values": {"mean_charges_e": {"La": 1.06, "Y": 1.27, "Ga": -1.87, "O": -1.53}, "mean_basin_volumes_Å3": {"La": 25.2, "Y": 19.6, "Ga": 36.7, "O": 12.2}}, "ground_state": {"method": "r²SCAN", "program": "our DFT code", "energy_above_hull_meV_per_atom": 100, "magnetic_order": "none"}, "run_times": {"this_property": ["Our DFT code, r²SCAN single point with Bader charges (5 atoms, 686 k-points): 17 s on 4 vCPUs (Intel Xeon)."]}}